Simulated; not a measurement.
{"layers_of": "EtCp", "formula": "C7H9", "series": "Only the coverage changes.", "abbreviations": {"EtCp": "ethylcyclopentadienyl, C7H9"}, "face": "NiAl(110)", "about": "Part of a network of reactions for the thermal atomic layer deposition of NiAl on itself. The slab was cut from the crystal at rev-vdW-DF2's lattice (a = 2.881 Å), and is 6.2 Å thick, with its lowest 50% of atoms held and Al and Ni outermost. In rev-vdW-DF2 it had the lowest surface energy of 8 endings of 5 low-index faces that aren't polar, each in its smallest cell, at chemical potentials midway between those of the film's equilibria with its two neighbouring solids. In rev-vdW-DF2's tests of this slab with Cl, CO and an adatom, a finer k-mesh than the energies' moved an energy of adsorption by up to 0.02 eV (1.2%), a wider cell (where the site was the same) by 0.01 eV (1.1%), and more held layers by 0.04 eV (2.9%), where the percentages are of those energies' mean size.", "method": "Plane-wave PAW DFT in our DFT code. rev-vdW-DF2 made the structures and vibrations, from starts that learned potentials proposed, and r²SCAN+rVV10, optB88-vdW and RPBE are single points on those structures. optB88-vdW is close kin to rev-vdW-DF2, so their agreement shows little. RPBE has no dispersion, so it binds large fragments too weakly, to the slab and to each other. A star marks what is adsorbed. Energies are electronic, with no zero-point energy unless they say so. PET-MAD ran with D3 dispersion. The slab is Al32Ni32, with its lowest 32 atoms held, in a cell of 0.94 nm² by 25 Å, with a dipole correction. Its k-mesh is 2×2 shifted for structures and 3×3 for energies, which are extrapolated from a Gaussian smearing of 0.2 eV. Each energy had a search for lower electronic states. rev-vdW-DF2's also tested for a magnet, and the other methods have spin only where it found one. Each layer is the lowest that was found with every copy whole and touching the slab, and with no atom of the slab over about 1.8 Å from its site. It has to repeat with the cell, so an order that doesn't fit is missed. Copies may not come within bonding distance, of about 1.25 single bonds, except by metal, Si or B atoms, or as bare P. Nothing here tests a layer against breaking up, or against a compound of the film. The cell holds only a few copies, and some counts can't pack evenly in it. So where the binding jumps, and by how much, depends on the cell as well as on the ligand. ", "known_errors": ["Against 9 binding energies of H, O and small molecules on Ru, Rh and Ir, derived from measurements, the mean absolute error was 0.33 eV (29% of the mean size) in rev-vdW-DF2, 0.49 (43%) in r²SCAN+rVV10, 0.33 (29%) in optB88-vdW and 0.29 (25%) in RPBE. In rev-vdW-DF2, all of them were too strong. RPBE's error is mostly that of NH₃ and two alkanes, which it binds too weakly or not at all. In rev-vdW-DF2, 7 differences between them of over 0.2 eV (0.61 on average) were 25% off, and 100% had the right sign. So rev-vdW-DF2 missed our pass mark (0.2 eV and 25%, with differences under 50% off and 85% right in sign). Trends between faces are barely tested. No measured case had a halogen, a precursor or a large ligand, or was on Mo or a compound.", "Against the 7 densest layers seen in vacuum on Ru and Rh, the mean absolute error was 0.10 of a layer (17% of the mean size) in rev-vdW-DF2, 0.14 (23%) in r²SCAN+rVV10, 0.10 (17%) in optB88-vdW and 0.08 (14%) in RPBE. Ours end where one more molecule binds by under 30 kT, partly at assumed temperatures, and Cl's and Br's were 56% and 31% too dense in rev-vdW-DF2, though slow sticking may limit the measured ones. Against 2 measured falls of binding with coverage on Ru, the mean absolute error was 0.18 eV (41% of the mean size) in rev-vdW-DF2, 0.15 (34%) in r²SCAN+rVV10, 0.18 (40%) in optB88-vdW and 0.07 (16%) in RPBE. So rev-vdW-DF2 met our pass mark (20% in the layers, and 0.2 eV and 50% in the falls). No measured case was of a large ligand, or on Mo or a compound.", "For 42 random fragments and faces, a search twice as long from another seed differed by 0.010 eV a copy on average over 216 counts (4% of their mean change with coverage), and 0.24 at worst, where no atom of the slab had moved by over 0.8 Å. Where one had, it was 0.037 eV a copy on average over 69 counts (11% of their mean change with coverage), and 0.23 at worst.", "In 54 random cases with no spin in the narrower cells, VASP's r²SCAN+rVV10 gave the changes in a copy's mean energy with coverage within 0.011 eV of this program's on average (2.4% of their mean size), and 0.05 eV at worst."], "search": "At each count the learned potential PET-MAD began 80 to 96 relaxations, of ordered and random arrangements and of changes to the lowest. Another learned potential also ranked the lowest, with short anneals. DFT relaxed up to 5 of each count, and a lower one may exist.", "reaction": "7 CH4(g) → (EtCp)* + 9.5 H2(g)", "how_to_read": "A further copy's energy is the mean for those added since the row before. Structures have z from the clean slab's highest atom, and leave out H. Distances between copies leave out H.", "clean_face_in_rev-vdW-DF2": {"sides_Å": [[9.98, 0.0], [-3.33, 9.41]], "repeats_of_its_smallest_cell": 8, "work_function_eV": 4.89, "highest_atoms_Å": "Al 5.82 4.70 -2.10; Al 0.83 4.70 -2.10; Al 4.16 2.35 -2.10; Al 7.48 0.00 -2.10; Al 9.15 2.35 -2.10; Al 2.49 0.00 -2.10; Al 2.49 7.06 -2.10; Al 7.48 7.06 -2.10; Ni 4.99 7.06 -2.13; Ni 0.00 7.06 -2.13; Ni 3.33 4.70 -2.13; Ni 6.65 2.35 -2.13; Ni 8.32 4.70 -2.13; Ni 1.66 2.35 -2.13; Ni 4.99 0.00 -2.13; Ni 9.98 0.00 -2.13; Al 4.16 5.88 0.00; Al -0.83 5.88 0.00; Al 2.49 3.53 0.00; Al 5.82 1.18 0.00; Al 7.48 3.53 0.00; Al 0.83 1.18 0.00; Al 0.83 8.23 0.00; Al 5.82 8.23 0.00; Ni 6.65 5.88 -0.18; Ni 1.66 5.88 -0.18; Ni 4.99 3.53 -0.18; Ni 8.32 1.18 -0.18; Ni 0.00 3.53 -0.18; Ni 3.33 1.18 -0.18; Ni 3.33 8.23 -0.18; Ni -1.66 8.23 -0.18"}, "layers": [{"copies": 1, "per_nm²": 1.1, "each_further_copy_eV": {"rev-vdW-DF2": 6.43, "r²SCAN+rVV10": 7.13, "optB88-vdW": 6.51, "RPBE": 8.69, "range": "2.26 eV, 31% of their mean size (0.70 eV without RPBE)", "signs": "agree"}, "in_rev-vdW-DF2": {"copies_by_their_bonds": {"C to 1 Al; C to 1 Al and 1 Ni (×2); C to 1 Ni (×2)": 1}, "bonds_to_the_slab_Å": {"C–Al": "2.16 to 2.48", "C–Ni": "2.15 to 2.18"}, "mean_bader_charge_e": -0.91, "work_function_eV": 3.99, "largest_move_of_a_slab_atom_Å": 0.22, "structure_Å": "C 5.60 8.39 4.49; C 5.28 8.61 3.01; C 6.27 7.91 2.09; C 7.67 8.36 2.00; C 8.54 7.22 1.90; C 7.68 6.01 1.90; C 6.32 6.45 2.00"}}, {"copies": 2, "per_nm²": 2.1, "each_further_copy_eV": {"rev-vdW-DF2": 6.55, "r²SCAN+rVV10": 7.33, "optB88-vdW": 6.53, "RPBE": 9.05, "range": "2.52 eV, 34% of their mean size (0.80 eV without RPBE)", "signs": "agree"}, "mean_of_all_copies_eV": {"rev-vdW-DF2": 6.49, "r²SCAN+rVV10": 7.23, "optB88-vdW": 6.52, "RPBE": 8.87}, "in_rev-vdW-DF2": {"copies_by_their_bonds": {"C to 1 Al and 1 Ni; C to 1 Ni (×2)": 1, "C to 1 Al; C to 1 Al and 1 Ni (×2); C to 1 Ni (×2)": 1}, "bonds_to_the_slab_Å": {"C–Al": "2.14 to 2.55", "C–Ni": "2.11 to 2.34"}, "to_the_nearest_other_copy_Å": "3.48", "mean_bader_charge_e": -0.8, "work_function_eV": 3.63, "largest_move_of_a_slab_atom_Å": 0.26, "structure_Å": "C 0.80 3.94 3.72; C 1.28 2.58 3.20; C 2.67 2.58 2.65; C 3.52 3.68 2.50; C 4.82 3.26 2.03; C 4.73 1.81 1.89; C 3.39 1.40 2.21; C 5.54 8.36 4.47; C 5.21 8.58 2.99; C 6.20 7.90 2.06; C 7.59 8.35 1.99; C 8.48 7.22 1.92; C 7.63 6.00 1.91; C 6.26 6.43 1.98"}}, {"copies": 3, "per_nm²": 3.2, "each_further_copy_eV": {"rev-vdW-DF2": 7.14, "r²SCAN+rVV10": 8.09, "optB88-vdW": 6.9, "RPBE": 9.46, "range": "2.56 eV, 32% of their mean size (1.19 eV without RPBE)", "signs": "agree"}, "mean_of_all_copies_eV": {"rev-vdW-DF2": 6.71, "r²SCAN+rVV10": 7.51, "optB88-vdW": 6.64, "RPBE": 9.07}, "in_rev-vdW-DF2": {"copies_by_their_bonds": {"C to 1 Al; C to 1 Al and 1 Ni": 1, "C to 1 Al (×2); C to 1 Ni": 1, "C to 1 Al; C to 1 Al and 1 Ni; C to 1 Ni (×3)": 1}, "bonds_to_the_slab_Å": {"C–Al": "2.15 to 2.54", "C–Ni": "2.09 to 2.30"}, "to_the_nearest_other_copy_Å": "3.38 to 3.43", "mean_bader_charge_e": -0.74, "work_function_eV": 3.6, "largest_move_of_a_slab_atom_Å": 0.21, "structure_Å": "C 8.46 -0.01 5.78; C 8.31 -0.65 4.39; C 7.80 0.34 3.38; C 6.44 0.68 3.21; C 6.33 1.79 2.35; C 7.70 2.17 1.95; C 8.57 1.22 2.60; C 2.19 2.08 4.81; C 3.38 2.51 3.94; C 3.14 3.80 3.21; C 2.01 4.08 2.40; C 2.12 5.43 1.93; C 3.36 5.95 2.44; C 3.96 4.94 3.22; C -0.07 7.78 4.33; C -0.06 8.17 2.85; C -1.16 7.47 2.09; C -1.31 6.01 2.05; C -2.75 5.73 1.93; C -3.46 6.98 1.83; C -2.45 8.06 1.92"}}, {"copies": 4, "per_nm²": 4.3, "each_further_copy_eV": {"rev-vdW-DF2": 7.11, "r²SCAN+rVV10": 7.9, "optB88-vdW": 6.9, "RPBE": 9.72, "range": "2.82 eV, 36% of their mean size (1.00 eV without RPBE)", "signs": "agree"}, "mean_of_all_copies_eV": {"rev-vdW-DF2": 6.81, "r²SCAN+rVV10": 7.61, "optB88-vdW": 6.71, "RPBE": 9.23}, "in_rev-vdW-DF2": {"copies_by_their_bonds": {"C to 1 Al; C to 1 Ni": 3, "C to 1 Al (×2); C to 1 Ni; H to 1 Ni": 1}, "bonds_to_the_slab_Å": {"C–Al": "2.33 to 2.53", "C–Ni": "2.13 to 2.19", "H–Ni": "1.82"}, "to_the_nearest_other_copy_Å": "3.14 to 3.27", "mean_bader_charge_e": -0.67, "work_function_eV": 3.61, "largest_move_of_a_slab_atom_Å": 0.13, "structure_Å": "C 1.98 -0.29 5.52; C 1.81 0.75 4.42; C 0.78 0.41 3.39; C 0.13 -0.83 3.24; C -0.90 -0.72 2.28; C -0.92 0.65 1.81; C 0.18 1.31 2.46; C 3.68 3.84 5.91; C 4.30 3.47 4.56; C 3.78 4.33 3.44; C 2.62 4.11 2.65; C 2.36 5.29 1.88; C 3.45 6.21 2.17; C 4.28 5.61 3.14; C -0.70 4.91 5.91; C -0.09 4.56 4.54; C -1.12 4.59 3.45; C -2.07 3.59 3.21; C -2.99 4.04 2.23; C -2.60 5.39 1.86; C -1.42 5.69 2.61; C 6.18 0.26 5.82; C 6.70 -0.17 4.44; C 5.63 -0.13 3.40; C 4.65 -1.13 3.20; C 3.72 -0.69 2.23; C 4.10 0.66 1.83; C 5.31 0.95 2.54"}}], "denser_layers": "With 5 copies PET-MAD's relaxations left no such layer: two copies came within bonding distance (60 starts); a copy rose out of contact with the slab (4 starts). DFT didn't try that count. So the last row is where the search ended, and a real layer may saturate before or after it.", "whether_the_methods_agree_on_further_copies": {"margin_eV": 0.05, "on_each_member's_sign": {"agree": 4, "disagree": 0}, "on_each_pair's_order": {"agree": 4, "disagree": 1, "too_close_to_tell": 1}}, "run_times": ["a search for a fragment's layers with the learned potential PET-MAD (144 atoms): 2,890 s on 16 vCPUs (AMD EPYC).", "anneals by molecular dynamics, and relaxations with a learned potential, and not DFT, 4 runs (80 to 128 atoms): 70 to 100 s each on one shared H100.", "relaxations with a learned potential, and not DFT, 4 runs (80 to 128 atoms): 1 to 2 s each on one shared H100.", "rev-vdW-DF2 relaxation of a slab in our DFT code, 19 runs (64 to 128 atoms): 22 to 230 s each on 16 vCPUs (AMD EPYC).", "rev-vdW-DF2 single point on a slab in our DFT code, with a search for lower electronic states, 6 runs (64 to 128 atoms): 12 to 259 s each on 16 vCPUs (AMD EPYC, Intel Xeon).", "r²SCAN+rVV10 single point on a slab in our DFT code, with a search for lower electronic states, 5 runs (64 to 128 atoms): 68 to 141 s each on 16 vCPUs (AMD EPYC).", "optB88-vdW single point on a slab in our DFT code, with a search for lower electronic states, 5 runs (64 to 128 atoms): 25 to 68 s each on 16 vCPUs (AMD EPYC).", "RPBE single point on a slab in our DFT code, with a search for lower electronic states, 5 runs (64 to 128 atoms): 17 to 31 s each on 16 vCPUs (AMD EPYC)."]}